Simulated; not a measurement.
{"fragment": "CH2C(O)CHC(CH)O", "formula": "C5H4O2", "covered_by": "I*, 3 in the cell, or 3.0 a nm²", "face": "Rh(111)", "about": "Part of a network of reactions for the thermal atomic layer deposition of Rh on itself. The slab was cut from the crystal at rev-vdW-DF2's lattice (a = 3.811 Å), and is 6.6 Å thick, with its lowest 50% of atoms held. In rev-vdW-DF2's tests of this slab with Cl, CO and an adatom, a finer k-mesh than the energies' moved an energy of adsorption by up to 0.01 eV (0.6%), a wider cell (where the site was the same) by 0.04 eV (2.1%), and more held layers by 0.06 eV (3.0%), where the percentages are of those energies' mean size. The clean slab has no moment in rev-vdW-DF2, but r²SCAN+rVV10 has a magnetic state that is 3 meV an atom lower, which isn't used.", "method": "Plane-wave PAW DFT in our DFT code. rev-vdW-DF2 made the structures and vibrations, from starts that learned potentials proposed, and r²SCAN+rVV10, optB88-vdW and RPBE are single points on those structures. optB88-vdW is close kin to rev-vdW-DF2, so their agreement shows little. RPBE has no dispersion, so it binds large fragments too weakly, to the slab and to each other. A star marks what is adsorbed. Energies are electronic, with no zero-point energy unless they say so. PET-MAD ran with D3 dispersion. The slab is Rh64, with its lowest 32 atoms held, in a cell of 1.01 nm² by 22.5 Å, with a dipole correction. Its k-mesh is 2×2 shifted for structures and 3×3 shifted for energies, which are extrapolated from a Gaussian smearing of 0.2 eV. Each energy had a search for lower electronic states. rev-vdW-DF2's also tested for a magnet, and the other methods have spin only where it found one. In a bond or a structure the slab's atoms are marked (s) and the layer's (l), and z is from the slab's highest atom under the layer alone. Atoms count as bonded within 1.22 times the sum of their covalent radii plus 0.1 Å, and hollows of different stacking aren't told apart. Wavenumbers are with the slab held still, so by the reduced mass the stretch of a bond to one of its atoms is too low, by up to about half where that atom is much the lighter. The layer is held still too, so the stretch of a heavy atom's bond to one of its light atoms can be several times too low. The layer's copies are spectators, and whatever the equation names is added to them. Every structure has that same count, which stay whole on the slab but are arranged anew, and its energy is taken against the layer alone, as its own search arranged it, which needn't be the lowest way. What is added can squeeze the spectators into the rest of a small cell, which can cost more than on a wide face at this coverage. Only a metal atom that is added, bare or in a complex, may bond to spectators, and not if one of its ligands is their like. Any other bond to one counts as another species, and so as another step. Whether such a layer would form, or last at a process's temperature, isn't tested here.", "the_layer_alone_in_rev-vdW-DF2": {"copies_by_their_bonds": {"I to 3 Rh": 3}}, "known_errors": ["Against 9 binding energies of H, O and small molecules on Ru, Rh and Ir, derived from measurements, the mean absolute error was 0.33 eV (29% of the mean size) in rev-vdW-DF2, 0.49 (43%) in r²SCAN+rVV10, 0.33 (29%) in optB88-vdW and 0.29 (25%) in RPBE. In rev-vdW-DF2, all of them were too strong. RPBE's error is mostly that of NH₃ and two alkanes, which it binds too weakly or not at all. In rev-vdW-DF2, 7 differences between them of over 0.2 eV (0.61 on average) were 25% off, and 100% had the right sign. So rev-vdW-DF2 missed our pass mark (0.2 eV and 25%, with differences under 50% off and 85% right in sign). Trends between faces are barely tested. No measured case had a halogen, a precursor or a large ligand, or was on Mo or a compound.", "That check is of clean faces. Among spectators only two values were checked, water's binding among O on Ru and CO's barrier to burning among O on Rh (with 0.44 of a layer, against the measured 0.5), and the mean absolute error was 0.18 eV (20% of the mean size) in rev-vdW-DF2, 0.33 (37%) in r²SCAN+rVV10, 0.18 (21%) in optB88-vdW and 0.27 (30%) in RPBE. These are too few for a pass.", "A lower arrangement may exist. A fragment that is no step's reactant has seldom had such a start.", "Of 161 random states and tops on covered faces, a search twice as long from another seed found one lower by over 0.1 eV for 29 (18%), by 1.12 eV at most, and only a higher one for 25. It found one for 1 of the 2 that had none.", "In 14 random cases with no spin in the narrower cells, VASP's r²SCAN+rVV10 gave the saddles' heights over their two ends within 0.008 eV of this program's on average (1.0% of their mean size), and 0.04 eV at worst."], "search": "The learned potential PET-MAD relaxed 72 starts, and then 32 changes to the lowest. Some were set aside, as it bonded to a spectator (11 starts); it broke up (9 starts). Another learned potential relaxed the lowest again. DFT relaxed 5 of the proposed structures.", "reaction": "5 CH4(g) + 2 H2O(g) → CH2C(O)CHC(CH)O* + 10 H2(g)", "its_energy_eV": {"covered": {"rev-vdW-DF2": 5.65, "r²SCAN+rVV10": 6.16, "optB88-vdW": 5.55, "RPBE": 8.27, "range": "2.72 eV, 42% of their mean size (0.61 eV without RPBE)", "signs": "agree"}, "clean": {"rev-vdW-DF2": 5.54, "r²SCAN+rVV10": 6.03, "optB88-vdW": 5.47, "RPBE": 7.88}}, "rise_from_the_clean_face_eV": {"rev-vdW-DF2": 0.11, "r²SCAN+rVV10": 0.13, "optB88-vdW": 0.08, "RPBE": 0.39, "range": "0.31 eV, 175% of their mean size (0.05 eV without RPBE)", "signs": "agree"}, "in_rev-vdW-DF2": {"bonded": "C to 2 Rh; C to 1 Rh (×2); O to 1 Rh", "bonded_on_the_clean_face": "C to 2 Rh; C to 1 Rh (×2); O to 1 Rh", "bonds_to_the_slab_Å": {"C1–Rh(s)": [2.04, 2.08], "C5–Rh(s)": [2.1], "C8–Rh(s)": [2.13], "O11–Rh(s)": [2.06]}, "own_bonds_Å": {"C1–C3": 1.48, "C3–O4": 1.23, "C3–C5": 1.5, "C5–C7": 1.47, "C7–C8": 1.45, "C7–O11": 1.31}, "bader_charge_e": -0.83, "bader_charges_e": {"C1": -0.27, "C3": 0.93, "O4": -1.07, "C5": -0.12, "C7": 0.66, "C8": -0.11, "O11": -1.03}, "work_function_eV": {"the_layer_alone": 4.59, "with_it": 5.18}, "wavenumbers_cm-1": "54 102 129 193 285 305 335 353 398 426 466 552 612 640 664 723 771 823 890 907 936 992 1125 1181 1202 1257 1309 1408 1583 2965 2997 3006 3088", "to_the_nearest_spectators_Å": ["H2–I(l) 2.96", "H9–I(l) 3.40", "C3–I(l) 3.82"], "structure_Å": "C1 0.00 0.00 1.66; H2 -0.82 -0.47 2.24; C3 1.11 0.35 2.57; O4 1.18 -0.14 3.70; C5 2.23 1.23 2.08; H6 3.20 0.93 2.48; C7 2.09 2.69 2.09; C8 0.81 3.37 2.18; H9 -0.02 2.79 2.58; H10 0.88 4.39 2.57; O11 3.20 3.40 2.06; Rh(s) -0.60 1.12 0.07; Rh(s) 0.70 -1.15 0.09; Rh(s) 2.13 1.15 -0.02; Rh(s) 0.71 3.48 0.06; Rh(s) 3.44 3.50 0.01; I(l) -3.35 -1.99 2.15; I(l) -3.39 2.66 2.14; I(l) 3.37 -2.71 2.17"}, "run_times": ["a search for a fragment's layers with the learned potential PET-MAD (74 atoms): 710 s on 16 vCPUs (AMD EPYC).", "anneals by molecular dynamics, and relaxations with a learned potential, and not DFT (67 atoms): 91 s on one shared H100.", "relaxations with a learned potential, and not DFT, 2 runs (67 to 78 atoms): 1 to 2 s each on one shared H100.", "rev-vdW-DF2 relaxation of a slab in our DFT code, 9 runs (67 to 78 atoms): 32 to 184 s each on 16 vCPUs (AMD EPYC, Intel Xeon).", "rev-vdW-DF2 single point on a slab in our DFT code, with a search for lower electronic states, 3 runs (67 to 78 atoms): 73 to 1,115 s each on 16 vCPUs (AMD EPYC, Intel Xeon).", "a search for a fragment's poses with the learned potential PET-MAD (75 atoms): 247 s on 16 vCPUs (AMD EPYC).", "a search for a fragment's poses among spectators with the learned potential PET-MAD (78 atoms): 455 s on 16 vCPUs (AMD EPYC).", "r²SCAN+rVV10 single point on a slab in our DFT code, with a search for lower electronic states, 2 runs (67 to 78 atoms): 119 to 227 s each on 16 vCPUs (AMD EPYC).", "optB88-vdW single point on a slab in our DFT code, with a search for lower electronic states, 2 runs (67 to 78 atoms): 34 to 60 s each on 16 vCPUs (AMD EPYC).", "RPBE single point on a slab in our DFT code, with a search for lower electronic states, 2 runs (67 to 78 atoms): 30 to 144 s each on 16 vCPUs (AMD EPYC, Intel Xeon).", "rev-vdW-DF2 force constants of an adsorbate by finite differences in our DFT code, 2 runs (78 atoms): 485 to 914 s each on 16 vCPUs (AMD EPYC, Intel Xeon)."]}